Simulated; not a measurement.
{"material": "Ta in Ti", "family": "solutes and basal stacking faults in ruthenium and titanium", "design": {"metal": "Ti", "solute": "Ta"}, "subject": "A solute's effect on the basal stacking fault I₂ of an hcp metal", "method": "The DFT code: r²SCAN with PAW at 420 eV and Gaussian smearing of 0.2 eV, extrapolated to none. Periodic stacks of six basal layers of four atoms, with and without the intrinsic fault I₂, have their atoms relaxed in a fixed cell, on a mesh of 17×17×6 k-points in Ru and 15×15×6 in Ti. A solute's volume comes from the stress in a crystal of 96 atoms, which the learned potential PET-OMat (for Ru) or PET-MAD (for Ti) relaxes first. V, Cr, Mn, Fe and Co are given a starting spin. If that potential finds that a rattle lowers any stack with the solute, all four start from its rattled minima, on a coarser mesh.", "check_against_measurements": {"summary": "No measured slope was found for any hcp metal, so the checks are on others. Five solutes' slopes in Cu and Ag were off by 60% of their size, and the ratio between two pure fcc metals' faults by about 30%. A sixth slope, of Mg in Al (Kritzinger 1967), whose measured change is within its own error, was missed by 36 mJ/m² for each at.%. The one hcp metal with a measured fault, Co, came out with the wrong sign (−75 mJ/m², against 27, Korner 1983), and so isn't offered.", "properties": {"slope of the stacking-fault energy": {"bar": "unchecked", "least_change_taken_as_resolved": "20 mJ/m² per at.%"}}}, "limits": "All is at 0 K. The solute takes the place of a metal atom and lies at random, so it doesn't gather at the fault, and whether it would dissolve or precipitate isn't tested. Each solute has six images of itself two bond lengths away in its layer, with their spins parallel, and the slope is that between 0 and 4.2 at.%. A solute with spin starts from one state in each cell, and no lower one is sought.", "values": [{"property": "volume that one dissolved atom adds", "value": 1.03, "unit": "Å³"}, {"property": "stacking-fault energy of the pure metal", "value": 349.498, "unit": "mJ/m²"}, {"property": "slope of the stacking-fault energy", "value": -13.453, "unit": "mJ/m² per at.%"}], "report": "Ti is hcp here, with a = 2.935 Å, c = 4.637 Å and a bulk modulus of 118 GPa.\nIn the grain, Ta (in place of one Ti, 12 neighbours at 2.88–2.94 Å and the next at 4.11) changes the volume by +1.03 Å³, or +6% of one Ti atom's. The learned potential PET-MAD relaxed that cell, and r²SCAN relaxed it further.\nAt 0 K, the intrinsic stacking fault of pure Ti costs 349.5 mJ/m². With Ta as a quarter of the first, second or third layer from the fault, it costs 236.8, 313.2 or 330.4. Their mean, 293.4, stands for a random solution of 4.2 at.%, at that solution's own volume, so each at.% changes the fault's energy by -13.45 mJ/m².", "cells": [{"cell": "clean grain", "k_mesh": [5, 5, 4], "energy_eV": -240419.26746947475, "stress_GPa": [[-0.0823, -0.0, 0.0], [-0.0, -0.0823, 0.0], [0.0, 0.0, -0.0944]], "total_site_moment_bohr_magnetons": 0.0, "start_made_by": "the ideal lattice", "start_angstrom": {"symbols": ["Ti", "Ti", "Ti", "Ti", "Ti", "Ti", "Ti", "Ti", "Ti", "Ti", "Ti", "Ti", "Ti", "Ti", "Ti", "Ti", "Ti", "Ti", "Ti", "Ti", "Ti", "Ti", "Ti", "Ti", "Ti", "Ti", "Ti", "Ti", "Ti", "Ti", "Ti", "Ti", "Ti", "Ti", "Ti", "Ti", "Ti", "Ti", "Ti", "Ti", "Ti", "Ti", "Ti", "Ti", "Ti", "Ti", "Ti", "Ti", "Ti", "Ti", "Ti", "Ti", "Ti", "Ti", "Ti", "Ti", "Ti", "Ti", "Ti", "Ti", "Ti", "Ti", "Ti", "Ti", "Ti", "Ti", "Ti", "Ti", "Ti", "Ti", "Ti", "Ti", "Ti", "Ti", "Ti", "Ti", "Ti", "Ti", "Ti", "Ti", "Ti", "Ti", "Ti", "Ti", "Ti", "Ti", "Ti", "Ti", "Ti", "Ti", "Ti", "Ti", "Ti", "Ti", "Ti", "Ti"], "cell": [[11.7404, 0.0, 0.0], [-5.8702, 10.167485, 0.0], [0.0, 0.0, 13.9107]], "positions": [[0.0, 0.0, 0.0], [0.0, 1.694581, 2.31845], [0.0, 0.0, 4.6369], [0.0, 1.694581, 6.95535], [0.0, 0.0, 9.2738], [0.0, 1.694581, 11.59225], [-1.46755, 2.541871, 0.0], [-1.46755, 4.236452, 2.31845], [-1.46755, 2.541871, 4.6369], [-1.46755, 4.236452, 6.95535], [-1.46755, 2.541871, 9.2738], [-1.46755, 4.236452, 11.59225], [-2.9351, 5.083742, 0.0], [-2.9351, 6.778323, 2.31845], [-2.9351, 5.083742, 4.6369], [-2.9351, 6.778323, 6.95535], [-2.9351, 5.083742, 9.2738], [-2.9351, 6.778323, 11.59225], [-4.40265, 7.625613, 0.0], [-4.40265, 9.320194, 2.31845], [-4.40265, 7.625613, 4.6369], [-4.40265, 9.320194, 6.95535], [-4.40265, 7.625613, 9.2738], [-4.40265, 9.320194, 11.59225], [2.9351, 0.0, 0.0], [2.9351, 1.694581, 2.31845], [2.9351, 0.0, 4.6369], [2.9351, 1.694581, 6.95535], [2.9351, 0.0, 9.2738], [2.9351, 1.694581, 11.59225], [1.46755, 2.541871, 0.0], [1.46755, 4.236452, 2.31845], [1.46755, 2.541871, 4.6369], [1.46755, 4.236452, 6.95535], [1.46755, 2.541871, 9.2738], [1.46755, 4.236452, 11.59225], [0.0, 5.083742, 0.0], [0.0, 6.778323, 2.31845], [0.0, 5.083742, 4.6369], [0.0, 6.778323, 6.95535], [0.0, 5.083742, 9.2738], [0.0, 6.778323, 11.59225], [-1.46755, 7.625613, 0.0], [-1.46755, 9.320194, 2.31845], [-1.46755, 7.625613, 4.6369], [-1.46755, 9.320194, 6.95535], [-1.46755, 7.625613, 9.2738], [-1.46755, 9.320194, 11.59225], [5.8702, 0.0, 0.0], [5.8702, 1.694581, 2.31845], [5.8702, 0.0, 4.6369], [5.8702, 1.694581, 6.95535], [5.8702, 0.0, 9.2738], [5.8702, 1.694581, 11.59225], [4.40265, 2.541871, 0.0], [4.40265, 4.236452, 2.31845], [4.40265, 2.541871, 4.6369], [4.40265, 4.236452, 6.95535], [4.40265, 2.541871, 9.2738], [4.40265, 4.236452, 11.59225], [2.9351, 5.083742, 0.0], [2.9351, 6.778323, 2.31845], [2.9351, 5.083742, 4.6369], [2.9351, 6.778323, 6.95535], [2.9351, 5.083742, 9.2738], [2.9351, 6.778323, 11.59225], [1.46755, 7.625613, 0.0], [1.46755, 9.320194, 2.31845], [1.46755, 7.625613, 4.6369], [1.46755, 9.320194, 6.95535], [1.46755, 7.625613, 9.2738], [1.46755, 9.320194, 11.59225], [8.8053, 0.0, 0.0], [8.8053, 1.694581, 2.31845], [8.8053, 0.0, 4.6369], [8.8053, 1.694581, 6.95535], [8.8053, 0.0, 9.2738], [8.8053, 1.694581, 11.59225], [7.33775, 2.541871, 0.0], [7.33775, 4.236452, 2.31845], [7.33775, 2.541871, 4.6369], [7.33775, 4.236452, 6.95535], [7.33775, 2.541871, 9.2738], [7.33775, 4.236452, 11.59225], [5.8702, 5.083742, 0.0], [5.8702, 6.778323, 2.31845], [5.8702, 5.083742, 4.6369], [5.8702, 6.778323, 6.95535], [5.8702, 5.083742, 9.2738], [5.8702, 6.778323, 11.59225], [4.40265, 7.625613, 0.0], [4.40265, 9.320194, 2.31845], [4.40265, 7.625613, 4.6369], [4.40265, 9.320194, 6.95535], [4.40265, 7.625613, 9.2738], [4.40265, 9.320194, 11.59225]]}, "relaxed_by_dft_angstrom": {"symbols": ["Ti", "Ti", "Ti", "Ti", "Ti", "Ti", "Ti", "Ti", "Ti", "Ti", "Ti", "Ti", "Ti", "Ti", "Ti", "Ti", "Ti", "Ti", "Ti", "Ti", "Ti", "Ti", "Ti", "Ti", "Ti", "Ti", "Ti", "Ti", "Ti", "Ti", "Ti", "Ti", "Ti", "Ti", "Ti", "Ti", "Ti", "Ti", "Ti", "Ti", "Ti", "Ti", "Ti", "Ti", "Ti", "Ti", "Ti", "Ti", "Ti", "Ti", "Ti", "Ti", "Ti", "Ti", "Ti", "Ti", "Ti", "Ti", "Ti", "Ti", "Ti", "Ti", "Ti", "Ti", "Ti", "Ti", "Ti", "Ti", "Ti", "Ti", "Ti", "Ti", "Ti", "Ti", "Ti", "Ti", "Ti", "Ti", "Ti", "Ti", "Ti", "Ti", "Ti", "Ti", "Ti", "Ti", "Ti", "Ti", "Ti", "Ti", "Ti", "Ti", "Ti", "Ti", "Ti", "Ti"], "cell": [[11.7404, 0.0, 0.0], [-5.8702, 10.167485, 0.0], [0.0, 0.0, 13.9107]], "positions": [[-0.0, -0.0, -0.0], [0.0, 1.694581, 2.31845], [-0.0, -0.0, 4.6369], [0.0, 1.694581, 6.95535], [-0.0, -0.0, 9.2738], [0.0, 1.694581, 11.59225], [-1.46755, 2.541871, -0.0], [-1.46755, 4.236452, 2.31845], [-1.46755, 2.541871, 4.6369], [-1.46755, 4.236452, 6.95535], [-1.46755, 2.541871, 9.2738], [-1.46755, 4.236452, 11.59225], [-2.9351, 5.083742, -0.0], [-2.9351, 6.778323, 2.31845], [-2.9351, 5.083742, 4.6369], [-2.9351, 6.778323, 6.95535], [-2.9351, 5.083742, 9.2738], [-2.9351, 6.778323, 11.59225], [-4.40265, 7.625613, -0.0], [-4.40265, 9.320194, 2.31845], [-4.40265, 7.625613, 4.6369], [-4.40265, 9.320194, 6.95535], [-4.40265, 7.625613, 9.2738], [-4.40265, 9.320194, 11.59225], [2.9351, -0.0, -0.0], [2.9351, 1.694581, 2.31845], [2.9351, -0.0, 4.6369], [2.9351, 1.694581, 6.95535], [2.9351, -0.0, 9.2738], [2.9351, 1.694581, 11.59225], [1.46755, 2.541871, -0.0], [1.46755, 4.236452, 2.31845], [1.46755, 2.541871, 4.6369], [1.46755, 4.236452, 6.95535], [1.46755, 2.541871, 9.2738], [1.46755, 4.236452, 11.59225], [-0.0, 5.083742, -0.0], [-0.0, 6.778323, 2.31845], [-0.0, 5.083742, 4.6369], [-0.0, 6.778323, 6.95535], [-0.0, 5.083742, 9.2738], [-0.0, 6.778323, 11.59225], [-1.46755, 7.625613, -0.0], [-1.46755, 9.320194, 2.31845], [-1.46755, 7.625613, 4.6369], [-1.46755, 9.320194, 6.95535], [-1.46755, 7.625613, 9.2738], [-1.46755, 9.320194, 11.59225], [5.8702, -0.0, -0.0], [5.8702, 1.694581, 2.31845], [5.8702, -0.0, 4.6369], [5.8702, 1.694581, 6.95535], [5.8702, -0.0, 9.2738], [5.8702, 1.694581, 11.59225], [4.40265, 2.541871, -0.0], [4.40265, 4.236452, 2.31845], [4.40265, 2.541871, 4.6369], [4.40265, 4.236452, 6.95535], [4.40265, 2.541871, 9.2738], [4.40265, 4.236452, 11.59225], [2.9351, 5.083742, -0.0], [2.9351, 6.778323, 2.31845], [2.9351, 5.083742, 4.6369], [2.9351, 6.778323, 6.95535], [2.9351, 5.083742, 9.2738], [2.9351, 6.778323, 11.59225], [1.46755, 7.625613, -0.0], [1.46755, 9.320194, 2.31845], [1.46755, 7.625613, 4.6369], [1.46755, 9.320194, 6.95535], [1.46755, 7.625613, 9.2738], [1.46755, 9.320194, 11.59225], [8.8053, -0.0, -0.0], [8.8053, 1.694581, 2.31845], [8.8053, -0.0, 4.6369], [8.8053, 1.694581, 6.95535], [8.8053, -0.0, 9.2738], [8.8053, 1.694581, 11.59225], [7.33775, 2.541871, -0.0], [7.33775, 4.236452, 2.31845], [7.33775, 2.541871, 4.6369], [7.33775, 4.236452, 6.95535], [7.33775, 2.541871, 9.2738], [7.33775, 4.236452, 11.59225], [5.8702, 5.083742, -0.0], [5.8702, 6.778323, 2.31845], [5.8702, 5.083742, 4.6369], [5.8702, 6.778323, 6.95535], [5.8702, 5.083742, 9.2738], [5.8702, 6.778323, 11.59225], [4.40265, 7.625613, -0.0], [4.40265, 9.320194, 2.31845], [4.40265, 7.625613, 4.6369], [4.40265, 9.320194, 6.95535], [4.40265, 7.625613, 9.2738], [4.40265, 9.320194, 11.59225]]}}, {"cell": "grain with one Ta", "site": "in place of one Ti, 12 neighbours at 2.88–2.94 Å and the next at 4.11", "energy_from_the_grain_eV": 0.0, "k_mesh": [5, 5, 4], "energy_eV": -247858.87637242913, "stress_GPa": [[-0.114, -0.0, -0.0], [-0.0, -0.114, -0.0], [-0.0, -0.0, -0.2496]], "total_site_moment_bohr_magnetons": 0.0, "start_made_by": "relaxation in the learned potential PET-MAD", "start_angstrom": {"symbols": ["Ta", "Ti", "Ti", "Ti", "Ti", "Ti", "Ti", "Ti", "Ti", "Ti", "Ti", "Ti", "Ti", "Ti", "Ti", "Ti", "Ti", "Ti", "Ti", "Ti", "Ti", "Ti", "Ti", "Ti", "Ti", "Ti", "Ti", "Ti", "Ti", "Ti", "Ti", "Ti", "Ti", "Ti", "Ti", "Ti", "Ti", "Ti", "Ti", "Ti", "Ti", "Ti", "Ti", "Ti", "Ti", "Ti", "Ti", "Ti", "Ti", "Ti", "Ti", "Ti", "Ti", "Ti", "Ti", "Ti", "Ti", "Ti", "Ti", "Ti", "Ti", "Ti", "Ti", "Ti", "Ti", "Ti", "Ti", "Ti", "Ti", "Ti", "Ti", "Ti", "Ti", "Ti", "Ti", "Ti", "Ti", "Ti", "Ti", "Ti", "Ti", "Ti", "Ti", "Ti", "Ti", "Ti", "Ti", "Ti", "Ti", "Ti", "Ti", "Ti", "Ti", "Ti", "Ti", "Ti"], "cell": [[11.7404, 0.0, 0.0], [-5.8702, 10.167485, 0.0], [0.0, 0.0, 13.9107]], "positions": [[0.000944, 0.003896, 0.004883], [0.000944, 1.693222, 2.332983], [0.000944, 0.003896, 4.657986], [0.000944, 1.704051, 6.960233], [0.000944, 0.003896, 9.262481], [0.000944, 1.693222, 11.587483], [-1.459287, 2.540573, 0.004883], [-1.465245, 4.239099, 2.322674], [-1.467808, 2.546424, 4.643172], [-1.467798, 4.241179, 6.960233], [-1.467808, 2.546424, 9.277294], [-1.465245, 4.239099, 11.597792], [-2.934306, 5.087552, 0.004883], [-2.934557, 6.784022, 2.322674], [-2.933518, 5.088007, 4.641033], [-2.934032, 6.780772, 6.960233], [-2.933518, 5.088007, 9.279433], [-2.934557, 6.784022, 11.597792], [-4.402545, 7.638446, 0.004883], [-4.406257, 9.326718, 2.332983], [-4.401738, 7.628141, 4.643172], [-4.396879, 9.321304, 6.960233], [-4.401738, 7.628141, 9.277294], [-4.406257, 9.326718, 11.587483], [2.927886, 0.000154, 0.004883], [2.946897, 1.704743, 2.327151], [2.937213, 0.004608, 4.643172], [2.933569, 1.697048, 6.960233], [2.937213, 0.004608, 9.277294], [2.946897, 1.704743, 11.593315], [1.461175, 2.540573, 0.004883], [1.467133, 4.239099, 2.322674], [1.469696, 2.546424, 4.643172], [1.469686, 4.241179, 6.960233], [1.469696, 2.546424, 9.277294], [1.467133, 4.239099, 11.597792], [0.000944, 5.089137, 0.004883], [0.000944, 6.782219, 2.324006], [0.000944, 5.086111, 4.641972], [0.000944, 6.782219, 6.960233], [0.000944, 5.086111, 9.278494], [0.000944, 6.782219, 11.596461], [-1.465308, 7.62876, 0.004883], [-1.468368, 9.323537, 2.322674], [-1.467929, 7.630273, 4.641972], [-1.46529, 9.324707, 6.960233], [-1.467929, 7.630273, 9.278494], [-1.468368, 9.323537, 11.597792], [5.871144, 0.004069, 0.004883], [5.871144, 1.70013, 2.324807], [5.871144, 0.003159, 4.641033], [5.871144, 1.696858, 6.960233], [5.871144, 0.003159, 9.279433], [5.871144, 1.70013, 11.59566], [4.40195, 2.544818, 0.004883], [4.405025, 4.239522, 2.324807], [4.40456, 2.546325, 4.644884], [4.402192, 4.241157, 6.960233], [4.40456, 2.546325, 9.275582], [4.405025, 4.239522, 11.59566], [2.936194, 5.087552, 0.004883], [2.936445, 6.784022, 2.322674], [2.935406, 5.088007, 4.641033], [2.93592, 6.780772, 6.960233], [2.935406, 5.088007, 9.279433], [2.936445, 6.784022, 11.597792], [1.467196, 7.62876, 0.004883], [1.470256, 9.323537, 2.322674], [1.469817, 7.630273, 4.641972], [1.467178, 9.324707, 6.960233], [1.469817, 7.630273, 9.278494], [1.470256, 9.323537, 11.597792], [8.814402, 0.000154, 0.004883], [8.795392, 1.704743, 2.327151], [8.805075, 0.004608, 4.643172], [8.808719, 1.697048, 6.960233], [8.805075, 0.004608, 9.277294], [8.795392, 1.704743, 11.593315], [7.340338, 2.544818, 0.004883], [7.337263, 4.239522, 2.324807], [7.337728, 2.546325, 4.644884], [7.340096, 4.241157, 6.960233], [7.337728, 2.546325, 9.275582], [7.337263, 4.239522, 11.59566], [5.871144, 5.089537, 0.004883], [5.871144, 6.769688, 2.327151], [5.871144, 5.086523, 4.644884], [5.871144, 6.785077, 6.960233], [5.871144, 5.086523, 9.275582], [5.871144, 6.769688, 11.593315], [4.404433, 7.638446, 0.004883], [4.408145, 9.326718, 2.332983], [4.403626, 7.628141, 4.643172], [4.398767, 9.321304, 6.960233], [4.403626, 7.628141, 9.277294], [4.408145, 9.326718, 11.587483]]}, "relaxed_by_dft_angstrom": {"symbols": ["Ta", "Ti", "Ti", "Ti", "Ti", "Ti", "Ti", "Ti", "Ti", "Ti", "Ti", "Ti", "Ti", "Ti", "Ti", "Ti", "Ti", "Ti", "Ti", "Ti", "Ti", "Ti", "Ti", "Ti", "Ti", "Ti", "Ti", "Ti", "Ti", "Ti", "Ti", "Ti", "Ti", "Ti", "Ti", "Ti", "Ti", "Ti", "Ti", "Ti", "Ti", "Ti", "Ti", "Ti", "Ti", "Ti", "Ti", "Ti", "Ti", "Ti", "Ti", "Ti", "Ti", "Ti", "Ti", "Ti", "Ti", "Ti", "Ti", "Ti", "Ti", "Ti", "Ti", "Ti", "Ti", "Ti", "Ti", "Ti", "Ti", "Ti", "Ti", "Ti", "Ti", "Ti", "Ti", "Ti", "Ti", "Ti", "Ti", "Ti", "Ti", "Ti", "Ti", "Ti", "Ti", "Ti", "Ti", "Ti", "Ti", "Ti", "Ti", "Ti", "Ti", "Ti", "Ti", "Ti"], "cell": [[11.7404, 0.0, 0.0], [-5.8702, 10.167485, 0.0], [0.0, 0.0, 13.9107]], "positions": [[0.000944, 0.003896, 0.004883], [0.000944, 1.694804, 2.341748], [0.000944, 0.003896, 4.660199], [0.000944, 1.707962, 6.960233], [0.000944, 0.003896, 9.260267], [0.000944, 1.694804, 11.578718], [-1.46059, 2.550056, 0.004883], [-1.466561, 4.241384, 2.322814], [-1.471943, 2.548411, 4.643298], [-1.468297, 4.241018, 6.960233], [-1.471943, 2.548411, 9.277168], [-1.466561, 4.241384, 11.597653], [-2.935057, 5.087118, 0.004883], [-2.933236, 6.781741, 2.322814], [-2.933404, 5.088073, 4.639962], [-2.934421, 6.78042, 6.960233], [-2.933404, 5.088073, 9.280504], [-2.933236, 6.781741, 11.597653], [-4.394984, 7.632575, 0.004883], [-4.404887, 9.325927, 2.341748], [-4.402085, 7.623566, 4.643298], [-4.393492, 9.319348, 6.960233], [-4.402085, 7.623566, 9.277168], [-4.404887, 9.325927, 11.578718], [2.93675, -0.003458, 0.004883], [2.93652, 1.698751, 2.321058], [2.941002, 0.007196, 4.643298], [2.933316, 1.696902, 6.960233], [2.941002, 0.007196, 9.277168], [2.93652, 1.698751, 11.599408], [1.462478, 2.550056, 0.004883], [1.468449, 4.241384, 2.322814], [1.473831, 2.548411, 4.643298], [1.470185, 4.241018, 6.960233], [1.473831, 2.548411, 9.277168], [1.468449, 4.241384, 11.597653], [0.000944, 5.090178, 0.004883], [0.000944, 6.782219, 2.326877], [0.000944, 5.086124, 4.642792], [0.000944, 6.782219, 6.960233], [0.000944, 5.086124, 9.277674], [0.000944, 6.782219, 11.593589], [-1.464407, 7.62824, 0.004883], [-1.465731, 9.323533, 2.322814], [-1.467918, 7.630267, 4.642792], [-1.46518, 9.32522, 6.960233], [-1.467918, 7.630267, 9.277674], [-1.465731, 9.323533, 11.597653], [5.871144, 0.004937, 0.004883], [5.871144, 1.698511, 2.323105], [5.871144, 0.003027, 4.639962], [5.871144, 1.697295, 6.960233], [5.871144, 0.003027, 9.280504], [5.871144, 1.698511, 11.597361], [4.403089, 2.545476, 0.004883], [4.403624, 4.240331, 2.323105], [4.404246, 2.546144, 4.642772], [4.402571, 4.240939, 6.960233], [4.404246, 2.546144, 9.277694], [4.403624, 4.240331, 11.597361], [2.936945, 5.087118, 0.004883], [2.935124, 6.781741, 2.322814], [2.935292, 5.088073, 4.639962], [2.936309, 6.78042, 6.960233], [2.935292, 5.088073, 9.280504], [2.935124, 6.781741, 11.597653], [1.466295, 7.62824, 0.004883], [1.46762, 9.323533, 2.322814], [1.469806, 7.630267, 4.642792], [1.467068, 9.32522, 6.960233], [1.469806, 7.630267, 9.277674], [1.46762, 9.323533, 11.597653], [8.805538, -0.003458, 0.004883], [8.805768, 1.698751, 2.321058], [8.801286, 0.007196, 4.643298], [8.808972, 1.696902, 6.960233], [8.801286, 0.007196, 9.277168], [8.805768, 1.698751, 11.599408], [7.339199, 2.545476, 0.004883], [7.338664, 4.240331, 2.323105], [7.338042, 2.546144, 4.642772], [7.339717, 4.240939, 6.960233], [7.338042, 2.546144, 9.277694], [7.338664, 4.240331, 11.597361], [5.871144, 5.088221, 0.004883], [5.871144, 6.78167, 2.321058], [5.871144, 5.086885, 4.642772], [5.871144, 6.785369, 6.960233], [5.871144, 5.086885, 9.277694], [5.871144, 6.78167, 11.599408], [4.396872, 7.632575, 0.004883], [4.406775, 9.325927, 2.341748], [4.403973, 7.623566, 4.643298], [4.39538, 9.319348, 6.960233], [4.403973, 7.623566, 9.277168], [4.406775, 9.325927, 11.578718]]}}, {"cell": "close-packed stack, pure, with no fault", "k_mesh": [15, 15, 6], "energy_eV": -60104.81700104462, "stress_GPa": [[-0.0911, -0.0, 0.0], [-0.0, -0.0911, 0.0], [0.0, 0.0, -0.0926]], "total_site_moment_bohr_magnetons": 0.0, "start_made_by": "the ideal lattice", "start_angstrom": {"symbols": ["Ti", "Ti", "Ti", "Ti", "Ti", "Ti", "Ti", "Ti", "Ti", "Ti", "Ti", "Ti", "Ti", "Ti", "Ti", "Ti", "Ti", "Ti", "Ti", "Ti", "Ti", "Ti", "Ti", "Ti"], "cell": [[5.87, 0.0, 0.0], [2.935, 5.083569, 0.0], [0.0, 0.0, 13.911]], "positions": [[0.0, 0.0, 0.0], [7.3375, 4.236308, 2.3185], [1.4675, 2.541785, 0.0], [5.87, 1.694523, 2.3185], [2.935, 0.0, 0.0], [4.4025, 4.236308, 2.3185], [4.4025, 2.541785, 0.0], [2.935, 1.694523, 2.3185], [0.0, 0.0, 4.637], [7.3375, 4.236308, 6.9555], [1.4675, 2.541785, 4.637], [5.87, 1.694523, 6.9555], [2.935, 0.0, 4.637], [4.4025, 4.236308, 6.9555], [4.4025, 2.541785, 4.637], [2.935, 1.694523, 6.9555], [0.0, 0.0, 9.274], [7.3375, 4.236308, 11.5925], [1.4675, 2.541785, 9.274], [5.87, 1.694523, 11.5925], [2.935, 0.0, 9.274], [4.4025, 4.236308, 11.5925], [4.4025, 2.541785, 9.274], [2.935, 1.694523, 11.5925]]}, "relaxed_by_dft_angstrom": {"symbols": ["Ti", "Ti", "Ti", "Ti", "Ti", "Ti", "Ti", "Ti", "Ti", "Ti", "Ti", "Ti", "Ti", "Ti", "Ti", "Ti", "Ti", "Ti", "Ti", "Ti", "Ti", "Ti", "Ti", "Ti"], "cell": [[5.87, 0.0, 0.0], [2.935, 5.083569, 0.0], [0.0, 0.0, 13.911]], "positions": [[-0.0, 0.0, 0.0], [7.3375, 4.236308, 2.3185], [1.4675, 2.541785, 0.0], [5.87, 1.694523, 2.3185], [2.935, 0.0, 0.0], [4.4025, 4.236308, 2.3185], [4.4025, 2.541785, 0.0], [2.935, 1.694523, 2.3185], [-0.0, 0.0, 4.637], [7.3375, 4.236308, 6.9555], [1.4675, 2.541785, 4.637], [5.87, 1.694523, 6.9555], [2.935, 0.0, 4.637], [4.4025, 4.236308, 6.9555], [4.4025, 2.541785, 4.637], [2.935, 1.694523, 6.9555], [-0.0, 0.0, 9.274], [7.3375, 4.236308, 11.5925], [1.4675, 2.541785, 9.274], [5.87, 1.694523, 11.5925], [2.935, 0.0, 9.274], [4.4025, 4.236308, 11.5925], [4.4025, 2.541785, 9.274], [2.935, 1.694523, 11.5925]]}}, {"cell": "close-packed stack, pure, with a fault", "k_mesh": [15, 15, 6], "energy_eV": -60104.166062664975, "stress_GPa": [[0.0061, 0.0, -0.0003], [0.0, 0.0061, 0.0002], [-0.0003, 0.0002, -1.2946]], "total_site_moment_bohr_magnetons": 0.0, "start_made_by": "the ideal lattice", "start_angstrom": {"symbols": ["Ti", "Ti", "Ti", "Ti", "Ti", "Ti", "Ti", "Ti", "Ti", "Ti", "Ti", "Ti", "Ti", "Ti", "Ti", "Ti", "Ti", "Ti", "Ti", "Ti", "Ti", "Ti", "Ti", "Ti"], "cell": [[5.87, 0.0, 0.0], [2.935, 5.083569, 0.0], [-1.4675, 0.847262, 13.911]], "positions": [[0.0, 0.0, 0.0], [7.3375, 4.236308, 2.3185], [1.4675, 2.541785, 0.0], [5.87, 1.694523, 2.3185], [2.935, 0.0, 0.0], [4.4025, 4.236308, 2.3185], [4.4025, 2.541785, 0.0], [2.935, 1.694523, 2.3185], [2.935, 5.083569, 4.637], [1.4675, 4.236308, 6.9555], [1.4675, 2.541785, 4.637], [-0.0, 1.694523, 6.9555], [5.87, 5.083569, 4.637], [4.4025, 4.236308, 6.9555], [4.4025, 2.541785, 4.637], [2.935, 1.694523, 6.9555], [2.935, 5.083569, 9.274], [1.4675, 4.236308, 11.5925], [1.4675, 2.541785, 9.274], [-0.0, 1.694523, 11.5925], [5.87, 5.083569, 9.274], [4.4025, 4.236308, 11.5925], [4.4025, 2.541785, 9.274], [2.935, 1.694523, 11.5925]]}, "relaxed_by_dft_angstrom": {"symbols": ["Ti", "Ti", "Ti", "Ti", "Ti", "Ti", "Ti", "Ti", "Ti", "Ti", "Ti", "Ti", "Ti", "Ti", "Ti", "Ti", "Ti", "Ti", "Ti", "Ti", "Ti", "Ti", "Ti", "Ti"], "cell": [[5.87, 0.0, 0.0], [2.935, 5.083569, 0.0], [-1.4675, 0.847262, 13.911]], "positions": [[0.000113, -6.5e-05, 0.008602], [7.337815, 4.236126, 2.331054], [1.467613, 2.541719, 0.008602], [5.870315, 1.694342, 2.331054], [2.935113, -6.5e-05, 0.008602], [4.402815, 4.236126, 2.331054], [4.402613, 2.541719, 0.008602], [2.935315, 1.694342, 2.331054], [2.935317, 5.083386, 4.650367], [1.467183, 4.236491, 6.942133], [1.467817, 2.541601, 4.650367], [-0.000317, 1.694707, 6.942133], [5.870317, 5.083386, 4.650367], [4.402183, 4.236491, 6.942133], [4.402817, 2.541601, 4.650367], [2.934683, 1.694707, 6.942133], [2.934685, 5.083751, 9.261446], [1.467387, 4.236373, 11.583898], [1.467185, 2.541966, 9.261446], [-0.000113, 1.694589, 11.583898], [5.869685, 5.083751, 9.261446], [4.402387, 4.236373, 11.583898], [4.402185, 2.541966, 9.261446], [2.934887, 1.694589, 11.583898]]}}, {"cell": "close-packed stack, one Ta, with no fault", "k_mesh": [15, 15, 6], "energy_eV": -67544.43163534254, "stress_GPa": [[0.1434, -0.0, -0.0], [-0.0, 0.1434, -0.0], [-0.0, -0.0, -0.4017]], "total_site_moment_bohr_magnetons": 0.0, "start_made_by": "the ideal lattice", "start_angstrom": {"symbols": ["Ta", "Ti", "Ti", "Ti", "Ti", "Ti", "Ti", "Ti", "Ti", "Ti", "Ti", "Ti", "Ti", "Ti", "Ti", "Ti", "Ti", "Ti", "Ti", "Ti", "Ti", "Ti", "Ti", "Ti"], "cell": [[5.876, 0.0, 0.0], [2.938, 5.088765, 0.0], [0.0, 0.0, 13.923]], "positions": [[0.0, 0.0, 0.0], [7.345, 4.240638, 2.3205], [1.469, 2.544383, 0.0], [5.876, 1.696255, 2.3205], [2.938, 0.0, 0.0], [4.407, 4.240638, 2.3205], [4.407, 2.544383, 0.0], [2.938, 1.696255, 2.3205], [0.0, 0.0, 4.641], [7.345, 4.240638, 6.9615], [1.469, 2.544383, 4.641], [5.876, 1.696255, 6.9615], [2.938, 0.0, 4.641], [4.407, 4.240638, 6.9615], [4.407, 2.544383, 4.641], [2.938, 1.696255, 6.9615], [0.0, 0.0, 9.282], [7.345, 4.240638, 11.6025], [1.469, 2.544383, 9.282], [5.876, 1.696255, 11.6025], [2.938, 0.0, 9.282], [4.407, 4.240638, 11.6025], [4.407, 2.544383, 9.282], [2.938, 1.696255, 11.6025]]}, "relaxed_by_dft_angstrom": {"symbols": ["Ta", "Ti", "Ti", "Ti", "Ti", "Ti", "Ti", "Ti", "Ti", "Ti", "Ti", "Ti", "Ti", "Ti", "Ti", "Ti", "Ti", "Ti", "Ti", "Ti", "Ti", "Ti", "Ti", "Ti"], "cell": [[5.876, 0.0, 0.0], [2.938, 5.088765, 0.0], [0.0, 0.0, 13.923]], "positions": [[0.0, 0.0, -0.0], [7.348916, 4.242899, 2.336217], [1.45985, 2.549666, -0.0], [5.876, 1.691733, 2.336217], [2.938, -0.010566, -0.0], [4.403084, 4.242899, 2.336217], [4.41615, 2.549666, -0.0], [2.938, 1.696255, 2.320256], [0.0, 0.0, 4.655687], [7.341735, 4.238753, 6.9615], [1.472095, 2.542596, 4.64576], [5.876, 1.700025, 6.9615], [2.938, 0.003574, 4.64576], [4.410265, 4.238753, 6.9615], [4.403905, 2.542596, 4.64576], [2.938, 1.696255, 6.9615], [0.0, 0.0, 9.267313], [7.348916, 4.242899, 11.586783], [1.472095, 2.542596, 9.27724], [5.876, 1.691733, 11.586783], [2.938, 0.003574, 9.27724], [4.403084, 4.242899, 11.586783], [4.403905, 2.542596, 9.27724], [2.938, 1.696255, 11.602744]]}}, {"cell": "close-packed stack, one Ta in layer 1 from a fault", "k_mesh": [15, 15, 6], "energy_eV": -67543.98976084682, "stress_GPa": [[0.1391, 0.0008, 0.0002], [0.0008, 0.14, -0.0001], [0.0002, -0.0001, -1.2617]], "total_site_moment_bohr_magnetons": 0.0, "start_made_by": "the ideal lattice", "start_angstrom": {"symbols": ["Ta", "Ti", "Ti", "Ti", "Ti", "Ti", "Ti", "Ti", "Ti", "Ti", "Ti", "Ti", "Ti", "Ti", "Ti", "Ti", "Ti", "Ti", "Ti", "Ti", "Ti", "Ti", "Ti", "Ti"], "cell": [[5.876, 0.0, 0.0], [2.938, 5.088765, 0.0], [-1.469, 0.848128, 13.923]], "positions": [[0.0, 0.0, 0.0], [7.345, 4.240638, 2.3205], [1.469, 2.544383, 0.0], [5.876, 1.696255, 2.3205], [2.938, 0.0, 0.0], [4.407, 4.240638, 2.3205], [4.407, 2.544383, 0.0], [2.938, 1.696255, 2.3205], [2.938, 5.088765, 4.641], [1.469, 4.240638, 6.9615], [1.469, 2.544383, 4.641], [-0.0, 1.696255, 6.9615], [5.876, 5.088765, 4.641], [4.407, 4.240638, 6.9615], [4.407, 2.544383, 4.641], [2.938, 1.696255, 6.9615], [2.938, 5.088765, 9.282], [1.469, 4.240638, 11.6025], [1.469, 2.544383, 9.282], [-0.0, 1.696255, 11.6025], [5.876, 5.088765, 9.282], [4.407, 4.240638, 11.6025], [4.407, 2.544383, 9.282], [2.938, 1.696255, 11.6025]]}, "relaxed_by_dft_angstrom": {"symbols": ["Ta", "Ti", "Ti", "Ti", "Ti", "Ti", "Ti", "Ti", "Ti", "Ti", "Ti", "Ti", "Ti", "Ti", "Ti", "Ti", "Ti", "Ti", "Ti", "Ti", "Ti", "Ti", "Ti", "Ti"], "cell": [[5.876, 0.0, 0.0], [2.938, 5.088765, 0.0], [-1.469, 0.848128, 13.923]], "positions": [[-0.000157, 9.1e-05, 0.001812], [7.347736, 4.242284, 2.338112], [1.46946, 2.544117, 0.00855], [5.875942, 1.693062, 2.338112], [2.937901, 0.000616, 0.008862], [4.403966, 4.242389, 2.339315], [4.406417, 2.54416, 0.008862], [2.937914, 1.696305, 2.327307], [2.93805, 5.088736, 4.662718], [1.467645, 4.241078, 6.949457], [1.470359, 2.543598, 4.654113], [-0.001059, 1.697208, 6.949457], [5.875839, 5.090235, 4.654874], [4.408501, 4.239771, 6.954319], [4.405647, 2.543788, 4.654874], [2.939268, 1.695523, 6.944992], [2.938971, 5.088205, 9.268378], [1.469123, 4.233587, 11.588706], [1.46911, 2.544319, 9.261357], [0.006168, 1.699674, 11.588706], [5.875182, 5.088232, 9.268444], [4.407078, 4.240593, 11.602769], [4.407053, 2.545358, 9.268444], [2.931887, 1.699785, 11.587458]]}}, {"cell": "close-packed stack, one Ta in layer 2 from a fault", "k_mesh": [15, 15, 6], "energy_eV": -67543.8471201433, "stress_GPa": [[0.2937, -0.0006, 0.0005], [-0.0006, 0.2931, -0.0003], [0.0005, -0.0003, -1.588]], "total_site_moment_bohr_magnetons": 0.0, "start_made_by": "the ideal lattice", "start_angstrom": {"symbols": ["Ti", "Ta", "Ti", "Ti", "Ti", "Ti", "Ti", "Ti", "Ti", "Ti", "Ti", "Ti", "Ti", "Ti", "Ti", "Ti", "Ti", "Ti", "Ti", "Ti", "Ti", "Ti", "Ti", "Ti"], "cell": [[5.876, 0.0, 0.0], [2.938, 5.088765, 0.0], [-1.469, 0.848128, 13.923]], "positions": [[0.0, 0.0, 0.0], [7.345, 4.240638, 2.3205], [1.469, 2.544383, 0.0], [5.876, 1.696255, 2.3205], [2.938, 0.0, 0.0], [4.407, 4.240638, 2.3205], [4.407, 2.544383, 0.0], [2.938, 1.696255, 2.3205], [2.938, 5.088765, 4.641], [1.469, 4.240638, 6.9615], [1.469, 2.544383, 4.641], [-0.0, 1.696255, 6.9615], [5.876, 5.088765, 4.641], [4.407, 4.240638, 6.9615], [4.407, 2.544383, 4.641], [2.938, 1.696255, 6.9615], [2.938, 5.088765, 9.282], [1.469, 4.240638, 11.6025], [1.469, 2.544383, 9.282], [-0.0, 1.696255, 11.6025], [5.876, 5.088765, 9.282], [4.407, 4.240638, 11.6025], [4.407, 2.544383, 9.282], [2.938, 1.696255, 11.6025]]}, "relaxed_by_dft_angstrom": {"symbols": ["Ti", "Ta", "Ti", "Ti", "Ti", "Ti", "Ti", "Ti", "Ti", "Ti", "Ti", "Ti", "Ti", "Ti", "Ti", "Ti", "Ti", "Ti", "Ti", "Ti", "Ti", "Ti", "Ti", "Ti"], "cell": [[5.876, 0.0, 0.0], [2.938, 5.088765, 0.0], [-1.469, 0.848128, 13.923]], "positions": [[0.00706, 0.004107, -0.010492], [7.345133, 4.240561, 2.331472], [1.468974, 2.536215, -0.010492], [5.889284, 1.688586, 2.330861], [2.930952, 0.004069, -0.010451], [4.406969, 4.256041, 2.33136], [4.406958, 2.544407, 0.01345], [2.924645, 1.68858, 2.33136], [2.934775, 5.086972, 4.67021], [1.468453, 4.240954, 6.964328], [1.46894, 2.548072, 4.67021], [-0.003171, 1.698086, 6.952735], [5.879158, 5.086942, 4.67068], [4.407625, 4.23733, 6.953759], [4.406873, 2.544456, 4.651423], [2.941177, 1.697368, 6.953759], [2.94026, 5.088883, 9.269535], [1.473493, 4.238044, 11.59131], [1.470028, 2.542367, 9.269535], [0.000786, 1.695802, 11.579163], [5.873822, 5.090023, 9.274543], [4.402485, 4.238886, 11.592405], [4.406062, 2.544925, 9.266931], [2.93726, 1.701041, 11.592405]]}}, {"cell": "close-packed stack, one Ta in layer 3 from a fault", "k_mesh": [15, 15, 6], "energy_eV": -67543.81504850427, "stress_GPa": [[0.2985, 0.0003, -0.0003], [0.0003, 0.2989, 0.0001], [-0.0003, 0.0001, -1.6446]], "total_site_moment_bohr_magnetons": 0.0, "start_made_by": "the ideal lattice", "start_angstrom": {"symbols": ["Ti", "Ti", "Ti", "Ti", "Ti", "Ti", "Ti", "Ti", "Ta", "Ti", "Ti", "Ti", "Ti", "Ti", "Ti", "Ti", "Ti", "Ti", "Ti", "Ti", "Ti", "Ti", "Ti", "Ti"], "cell": [[5.876, 0.0, 0.0], [2.938, 5.088765, 0.0], [-1.469, 0.848128, 13.923]], "positions": [[0.0, 0.0, 0.0], [7.345, 4.240638, 2.3205], [1.469, 2.544383, 0.0], [5.876, 1.696255, 2.3205], [2.938, 0.0, 0.0], [4.407, 4.240638, 2.3205], [4.407, 2.544383, 0.0], [2.938, 1.696255, 2.3205], [2.938, 5.088765, 4.641], [1.469, 4.240638, 6.9615], [1.469, 2.544383, 4.641], [-0.0, 1.696255, 6.9615], [5.876, 5.088765, 4.641], [4.407, 4.240638, 6.9615], [4.407, 2.544383, 4.641], [2.938, 1.696255, 6.9615], [2.938, 5.088765, 9.282], [1.469, 4.240638, 11.6025], [1.469, 2.544383, 9.282], [-0.0, 1.696255, 11.6025], [5.876, 5.088765, 9.282], [4.407, 4.240638, 11.6025], [4.407, 2.544383, 9.282], [2.938, 1.696255, 11.6025]]}, "relaxed_by_dft_angstrom": {"symbols": ["Ti", "Ti", "Ti", "Ti", "Ti", "Ti", "Ti", "Ti", "Ta", "Ti", "Ti", "Ti", "Ti", "Ti", "Ti", "Ti", "Ti", "Ti", "Ti", "Ti", "Ti", "Ti", "Ti", "Ti"], "cell": [[5.876, 0.0, 0.0], [2.938, 5.088765, 0.0], [-1.469, 0.848128, 13.923]], "positions": [[-5.1e-05, 3e-05, -0.008874], [7.34804, 4.242955, 2.316438], [1.469953, 2.543833, 0.004384], [5.875513, 1.692464, 2.316438], [2.938067, 0.001165, 0.002846], [4.403949, 4.242399, 2.315685], [4.406025, 2.543742, 0.002846], [2.938341, 1.696058, 2.33156], [2.937977, 5.088778, 4.651876], [1.47119, 4.242104, 6.967817], [1.460256, 2.549431, 4.652483], [-0.000175, 1.693626, 6.967817], [5.875879, 5.078788, 4.652533], [4.404862, 4.241872, 6.968794], [4.41558, 2.549476, 4.652533], [2.938216, 1.69613, 6.947364], [2.938683, 5.088371, 9.284782], [1.466743, 4.23735, 11.595445], [1.471794, 2.54277, 9.272815], [0.001719, 1.699854, 11.595445], [5.875389, 5.091508, 9.274341], [4.409309, 4.239305, 11.600904], [4.404319, 2.543541, 9.274341], [2.936421, 1.697167, 11.589388]]}}], "run_times": ["r²SCAN lattice constants in the DFT code (2 atoms): 86 s on 16 vCPUs (Intel Xeon).", "r²SCAN equation of state in the DFT code (2 atoms): 23 s on 16 vCPUs (Intel Xeon).", "vibrations with the learned potential PET-MAD (96 atoms): 45 s on 16 vCPUs (AMD EPYC).", "search for sites, and vibrations, with the learned potential PET-MAD (96 atoms): 63 s on 16 vCPUs (Intel Xeon).", "r²SCAN relaxation, 4 runs (24 to 96 atoms): 23 to 342 s each on 16 vCPUs (AMD EPYC).", "r²SCAN relaxation, 4 runs (24 atoms): 288 to 424 s each on 60 vCPUs (AMD EPYC, Intel Xeon).", "search for states of lower symmetry with the learned potential PET-MAD (24 atoms): 19 s on 16 vCPUs (Intel Xeon)."]}